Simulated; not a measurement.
{"formula": "Sn4P3", "space_group": "R-3m", "property": "surface energy and work function", "of": {"face": "(1 0 -1 1)", "termination": "P, with Sn at 0.48 Å, Sn at 1.02 Å, P at 1.47 Å and Sn at 1.93 Å beneath it as cut"}, "method": {"name": "r²SCAN on a slab", "program": "dft", "known_error": "In our r²SCAN tests, work functions were 0.2 eV too low on average and up to 0.7 (37 faces of 16 crystals), and five elements' mean surface energies within 21% of measurement; compounds' are untested."}, "notes": ["The surface stress is rough: in our test on one face of a metal, it went from 0.8 to 1.9 N/m with the mesh and the thickness.", "The cut breaks 16.8 Sn–P (2.67 to 2.96 Å) and 2.1 Sn–Sn (3.30 Å) bonds per nm², for the two new faces together.", "The slab is bare and stoichiometric. A learned potential (PET-OMat) chose its cut and starting positions, from which r²SCAN relaxed it. A reconstruction may have been missed, and no other thickness was tried.", "The values leave out spin–orbit coupling.", "The remaining notes are on the crystal's structure and ground state.", "r²SCAN puts grey tin, the reference for Sn, about 0.1 eV per atom too far below white tin, the metal (against the real difference in Mehl et al., arXiv:2010.07168). So a metal's formation energy can be about 0.1 eV too high for each Sn atom, as our fit to measured intermetallics also finds, with a wide scatter. That changes its energy above the hull only where elemental Sn is a competing phase."], "structure": {"cell": {"a": 3.987, "c": 35.571}, "sites": [["Sn", "6c", 0, 0, 0.1334], ["Sn", "6c", 0, 0, 0.2898], ["P", "3a", 0, 0, 0], ["P", "6c", 0, 0, 0.4289]], "relaxed_in": "r²SCAN", "starting_structure": "a calculated one from the Materials Project", "slab": {"atoms": 28, "thickness_A": 13.7, "surface_cell": {"a": 3.99, "b": 12.08, "gamma": 99.5}}}, "values": {"surface_energy_J_per_m2": 0.49, "work_function_eV": 4.61, "tensile_surface_stress_averaged_over_directions_N_per_m": 0.6, "outer_atoms_move_out_from_slab_middle_A": {"P": -0.05}}, "ground_state": {"method": "r²SCAN", "program": "dft", "energy_above_hull_meV_per_atom": 35, "magnetic_order": "none"}, "notes_on_the_results": {"notes": ["Another cut of this face gives 0.47 J/m², as the mean of its two sides."]}, "run_times": {"this_property": ["The learned potential PET-OMat, first guess at the structure, which DFT may not use (7 atoms): 16 s on 4 vCPUs (Intel Xeon).", "The learned potential PET-OMat, screening and relaxations of candidate slabs, 3 runs (at most 112 atoms): from 51 s (1 face) to 2.8 min (15 faces) on 16 vCPUs, summing to 4.7 min.", "r²SCAN relaxation in a fixed cell (7 atoms, 100 k-points, cell with vacuum, 5 steps): 17 s on 4 vCPUs (Intel Xeon).", "r²SCAN relaxation in a fixed cell, 3 runs (28 atoms, 30 k-points, cell with vacuum, 6 steps): 38 to 89 s each on 16 vCPUs (AMD EPYC), summing to 3.2 min.", "r²SCAN single point, 4 runs (7 atoms): from 14 s (196 k-points, cell with vacuum) to 47 s (1,330 k-points) on 4 vCPUs, summing to 1.9 min.", "r²SCAN single point, 3 runs (28 atoms, 70 k-points, cell with vacuum): 48 to 93 s each on 16 vCPUs (AMD EPYC), summing to 3.2 min.", "Together these used 3.1 vCPU-hours.", "These runs were for 4 cuts of its faces together."]}}